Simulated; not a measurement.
{"formula": "SrAg2InGa", "space_group": "Imm2", "property": "Bader charges", "method": {"name": "r²SCAN, with Bader's analysis of the density", "program": "our DFT code", "known_error": "In our tests on over 100 crystals, our DFT code's and VASP's mean charges of an element differed by 0.01 e in the median, and by about 0.3 e at most, in perchlorates, where our DFT code's match a calculation with all the electrons."}, "notes": ["Sites are numbered by element in the order of the structure's list, and are given only where an element's atoms differ by 0.05 e or more.", "A Bader charge is not an oxidation state: in a salt it's usually smaller, and in an alloy it also counts how the atoms share the space.", "Our own script averages the atoms' charges, and gives any maximum of the density on a bond between two like atoms of a non-metal or metalloid to those atoms.", "Electrons between the atoms, as in an electride, count as an atom's unless the density has a maximum there."], "structure": {"cell": {"a": 4.51, "b": 4.599, "c": 11.389}, "sites": [["Sr", "2a", 0, 0, 0], ["Ag", "2a", 0, 0, 0.3888], ["Ag", "2b", 0, 0.5, 0.7323], ["In", "2b", 0, 0.5, 0.2498], ["Ga", "2a", 0, 0, 0.6139]], "relaxed_in": "r²SCAN", "starting_structure": "a calculated one from the Alexandria database"}, "values": {"mean_charges_e": {"Sr": 1.42, "Ag": -0.52, "In": -0.05, "Ga": -0.32}, "charges_of_unlike_sites_e": {"Ag1": -0.63, "Ag2": -0.42}, "mean_basin_volumes_Å3": {"Sr": 20.4, "Ag": 25.1, "In": 25.3, "Ga": 22.2}}, "ground_state": {"method": "r²SCAN", "program": "our DFT code", "energy_above_hull_meV_per_atom": 27, "magnetic_order": "none"}, "run_times": {"this_property": ["Our DFT code, r²SCAN single point with Bader charges (5 atoms, 864 k-points): 42 s on 4 vCPUs (AMD EPYC)."]}}